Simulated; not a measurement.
{"formula": "Sc2NiGa", "space_group": "Fm-3m", "property": "magnetic ground state among collinear orders", "method": {"name": "r²SCAN", "program": "dft", "known_error": "On metals of V to Ni other than oxides and halides in our tests, it told rightly whether a magnet has a net moment or is an antiferromagnet in 82 of 96, made strong magnets' net moments 14% too large on average, and gave moments to 13 of 22 that have no magnetic order. Its competing phases and elements may have used any of our builds. Put on one zero, their energies agreed within 0.13 meV per atom in nine of ten, but about one magnetic run in fifty ended in another state."}, "notes": ["The moments are spins alone, and a site's is that within a sphere whose radius is about 0.4 of its atom's shortest bond.", "Plain r²SCAN's moments in the antiferromagnetic metals that we tested were about right where the measured ones are large, but 1 to 2 μB too high where those are about 2 μB or less. Plain r²SCAN also gives moments, small or large, to many metals that have no magnetic order."], "caution": "Some of these results are doubtful; see the notes after them.", "values": {"magnetic_order": "antiferromagnetic", "kind_of_order_is_decided_in_this_method": true, "net_moment_μB_per_formula_unit": 0.0, "site_moments_μB": {"Ni": [0.52, -0.52], "Ga": [0.03, -0.03]}, "list_of_orders": [{"order": "the ground state's order (spins opposed in 2/3 of the Ni–Ni pairs at 4.60 Å)", "energy_meV_per_magnetic_atom": -10.5}, {"order": "parallel spins (0.4 μB on Ni)", "energy_meV_per_magnetic_atom": 0}, {"order": "no moments", "energy_meV_per_magnetic_atom": 5.7}]}, "structure": {"cell": {"a": 6.508}, "sites": [["Sc", "8c", 0.25, 0.25, 0.25], ["Ni", "4a", 0, 0, 0], ["Ga", "4b", 0.5, 0.5, 0.5]], "relaxed_in": "r²SCAN", "starting_structure": "a calculated one from the Materials Project"}, "ground_state": {"method": "r²SCAN", "program": "dft", "energy_above_hull_meV_per_atom": 52}, "notes_on_the_results": {"notes": ["By their coarse meshes of k-points, the list's energies can be several meV off.", "Another structure of this formula, one from Alexandria in space group P4/mmm, lies 19 meV per atom below the crystal.", "Spins are opposed in 2/3 of the Ni–Ni pairs at 4.60 Å and in none at 6.51 Å. The spins form alternating (100) layers, 3.3 Å apart.", "This is the lowest state found from four collinear starts. The list's distances and energies, per Ni, are from rougher runs with fewer k-points, on the structure relaxed from parallel spins. With the full k-points, and relaxed only where that promised a gain, this state lies 10.7 meV per Ni below parallel spins. Relaxing this order promised next to no gain, so its structure is the one to which the parallel start relaxed."]}}